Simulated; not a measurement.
{"formula": "La2BiO2", "space_group": "I4/mmm", "property": "dilute substitutional solute", "of": {"solute": "Co"}, "method": {"name": "r²SCAN supercell, relaxed in a fixed cell and corrected for its strain", "program": "dft", "known_error": "In pure non-magnetic metals, plain r²SCAN missed 22 measured heats of solution by 0.13 eV on average and up to 0.5, 32 changes of volume by 0.6 Å³ and up to 3.8, with transition metals' the worst, and 18 bindings with a vacancy by 0.07 eV and up to 0.2, and all three heats at saturation were 0.3 to 0.7 eV too high; no compound was checked."}, "notes": ["Those differ slightly, which adds to the error of any difference between the runs, and can by itself fail a check.", "One atom of Co took the place of one of Bi or O or La in a supercell of 50 atoms that repeats every 9.6 Å, and the atoms were relaxed in the fixed cell. Each of three unlike sites was calculated.", "No site between the atoms was calculated. Each relaxation kept its starting symmetry, so a lower form with less would have been missed. Zero-point motion and the entropy of vibrations are left out.", "The values leave out spin–orbit coupling."], "values": {"replaces": "Bi", "heat_of_solution_from_its_element_eV": 1.59, "chemical_potential_of_the_replaced_atom_for_that_heat_from_its_element_eV": -1.52, "heat_of_solution_at_saturation_eV": 1.59, "change_of_volume_Å3_per_solute_atom": -3.1, "solute_moment_μB": 2.0}, "structure": {"cell": {"a": 4.077, "c": 14.239}, "sites": [["La", "4e", 0, 0, 0.3353], ["Bi", "2a", 0, 0, 0], ["O", "4d", 0, 0.5, 0.25]], "relaxed_in": "r²SCAN", "starting_structure": "a calculated one from the Materials Project"}, "ground_state": {"method": "r²SCAN", "program": "dft", "energy_above_hull_meV_per_atom": 0, "magnetic_order": "none"}, "notes_on_the_results": {"notes": ["Its heat of solution on Bi is 1.59 eV, counted from ferromagnetic fcc Co (space group Fm-3m, lower in r²SCAN than its usual form). That is for the growth of the host that favours the solute most, with a chemical potential, counted from the element at 0 K, of −1.52 eV for Bi, in equilibrium with solid La₃BiO₃ (structure by analogy). It would be 2.32 eV on O and 3.00 eV on La, in the growth that favours each. So those differences aren't site preferences. In a growth in which the host is poorest in Bi, the Co prefers the site of Bi to that of O by 0.73 eV. In a growth in which the host is poorest in O, the Co prefers the site of Bi to that of O by 0.73 eV. In a growth in which the host is poorest in La, the Co prefers the site of La to that of Bi by 0.11 eV. None of the compounds of Co that were calculated would form first in that growth, so the heat at saturation is the same. The higher that is, the less dissolves. r²SCAN puts the magnetic metal Co too low in energy beside many of its compounds, so a heat that is counted from it may be some tenths of an eV too high, above all where the solute loses its moment.", "Relaxing moves the nearest atoms: 8 La by 0.01 Å outwards on average; 4 Bi by 0.12 Å inwards on average; 8 O by 0.02 Å outwards on average. By the cell's stress and the host's bulk modulus, each atom of Co would shrink the crystal by 3.1 Å³, or 13% of a mean atom's volume. The Co has a moment of 2.04 μB. A real solute's may fluctuate or be screened, which this calculation can't show, and its size and heat depend on it. The cell has a net moment of 1.98 μB, along the solute's."]}, "run_times": {"this_property": ["Choice of a supercell: 3 s on 16 vCPUs (AMD EPYC).", "r²SCAN single point, 3 runs (5 atoms, 1,280 k-points): 21 to 27 s each on 4 vCPUs (AMD EPYC), summing to 75 s.", "r²SCAN single point, 8 runs (50 atoms): from 54 s (18 k-points, spin-polarised) to 11 min (128 k-points, spin-polarised) on 16 vCPUs (AMD EPYC), summing to 30 min.", "r²SCAN relaxation in a fixed cell, 9 runs (50 atoms, 18 k-points): from 39 s (5 steps) to 4.8 min (spin-polarised, 6 steps) on 16 vCPUs (AMD EPYC), summing to 25 min.", "r²SCAN single point (50 atoms, 128 k-points, spin-polarised): 50 min on 16 vCPUs (AMD EPYC).", "Together these used 28 vCPU-hours.", "Its runs, timed or not, include those on the perfect crystal, but not any shared ones behind its elements' energies and its competing phases."]}}